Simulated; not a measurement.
{"material": "amorphous SiO₂/largely crystalline HfO₂ with an oxide layer of 75% Ta and 25% Nb", "family": "dipole layers between amorphous silica and largely crystalline hafnia", "design": {"dopant": "Ta", "codopant": "Nb", "share": 25}, "added_cations_1e14_per_cm2": {"Nb": 1.81, "Ta": 5.44}, "method": "Learned potentials made this structure. NEP89 quenched the two films, and PET-MAD relaxed them, and then, with every mass set to 25 u, melted the middle of the stack at 5000 K, held it at 3200 K for 4.5 ps, cooled it to 1400 K in 9 ps and then to 100 K, and relaxed it. r²SCAN at 500 eV (PAW, Γ point, dipole correction) then relaxed it for up to 12 steps, towards 0.12 eV/Å. Atoms tagged 0 stayed where the potentials put them, and those tagged 2 moved as one body. The undoped stacks' and crystalline oxides' values were calculated beforehand in the DFT code, with the same PAW files. A threshold shift is the vacuum step of a blank, which is the same stack with a layer of HfO₂, less this stack's.", "check_against_measurements": "This method missed its check: for six elements, differences between mean shifts were 0.32 V off, where 0.25 was allowed and predicting no change gives 0.44. That supports a large change's direction, and not its size. The other quantities are unchecked. No measured shift was compared for Nb.", "limits": "There is no silicon channel, gate metal or fixed charge, and the layer was put at the interface by hand. The potentials have no explicit long-range electrostatics. PET-MAD's energies favour large dipoles more than r²SCAN's do, so it probably exaggerates differences between layers. The slab's free faces can set its gap. The melt's height is fixed by an assumed volume for each oxide, which the added thickness mostly repeats.", "note": "This is one small glass. Its step scatters from glass to glass by 0.6 to 1.2 V, depending on the layer, so only the mean of many is a prediction. A state's shares are as the DFT code divides it among the atoms, and another division would give other shares.", "zero_of_the_shifts": "The blank only adds HfO₂ to HfO₂, which should shift nothing, yet its vacuum step lies 0.26 ± 0.05 V from that of the stack with no layer, for an unknown cause. So the zero of these shifts is unsure by about that much, and those from the blank were mostly more negative than the measured ones. This layer's mean shift is negative from the blank and positive from the stack with no layer, so the calculation doesn't show which way it moves a threshold.", "threshold_shift_of_all_cells_V": {"mean": -0.196, "standard_error": 0.076, "cells": 127, "mean_from_the_stack_with_no_layer": 0.067}, "r2SCAN": {"vacuum_step_hafnia_less_silica_eV": -0.772, "slab_gap_eV": 3.013, "highest_filled_state_shares": {"Si": 0.0, "O": 0.95, "Hf": 0.05, "Ta": 0.0, "Nb": 0.0}, "lowest_empty_state_shares": {"Si": 0.01, "O": 0.32, "Hf": 0.02, "Ta": 0.1, "Nb": 0.54}, "threshold_shift_V": -0.601, "largest_force_left_eV_per_angstrom": 0.081, "dopants": {"Nb": {"effective_coordination_number": 4.1, "oxygen_bond_angstrom": 1.871, "share_of_its_oxygens_on_Si": 0.44, "share_of_its_oxygens_on_Hf": 0.33}, "Ta": {"effective_coordination_number": 4.69, "oxygen_bond_angstrom": 1.916, "share_of_its_oxygens_on_Si": 0.23, "share_of_its_oxygens_on_Hf": 0.58}}, "Si_O_Si_bridges": 41, "oxygens_on_one_Si": 14, "O_O_bonds": 0}, "structure_from_the_learned_potentials": {"cell_angstrom": [10.5, 10.5, 30.0], "elements": "Si Si Si O Si O Si O O O O Si Si Si Si O O Si O Si Si O O Si O Si O O Si O O Si O Si O Si Si O Si Si Si O O O O O O O O Si O O O O Si O O O O O O O O O O O O O O O O O O Hf Hf O O O O O O O O O Hf O O O O O O O O Hf O O O Hf O Hf O O Hf O Hf Hf Hf O O O Hf O O Hf Hf O O Hf O O Hf Hf O O O Hf Hf O O Hf Hf O Hf O O O O Hf Hf O O Hf O O O Ta O O Ta O O Ta O O O Nb Ta O O O O O Nb Ta O O O O O O Ta O", "tags": "1011110001110111010111011010011010000100011100000101010010010000010101112111121121112221222121112212112211222222221122221121211112112121121212211111111111111111111111111111", "positions_angstrom": [[3.24, 5.603, 11.394], [4.583, 10.281, 6.321], [7.149, 7.144, 10.837], [9.358, 2.358, 12.049], [10.471, 8.918, 12.327], [8.091, 3.861, 10.306], [7.96, 3.932, 8.707], [3.571, 0.845, 5.563], [2.392, 4.998, 7.825], [8.069, 4.415, 12.908], [5.894, 6.849, 9.87], [7.564, 9.229, 12.605], [2.43, 1.911, 6.08], [0.211, 4.243, 17.994], [4.145, 2.556, 10.683], [8.119, 3.85, 15.495], [4.439, 0.126, 7.924], [0.585, 5.024, 12.912], [9.932, 1.533, 7.579], [8.924, 3.847, 11.662], [9.116, 0.865, 11.575], [4.321, 6.513, 12.161], [4.771, 2.489, 9.102], [2.496, 8.953, 14.387], [4.848, 1.97, 12.067], [3.667, 1.329, 8.726], [3.018, 6.365, 9.995], [2.744, 3.464, 5.652], [8.448, 7.494, 6.878], [9.027, 8.596, 13.077], [3.08, 1.32, 10.265], [3.612, 7.319, 6.608], [2.004, 5.62, 12.456], [7.721, 10.218, 6.139], [0.664, 5.128, 5.959], [2.115, 6.365, 8.656], [6.062, 6.389, 8.346], [7.814, 0.325, 12.416], [2.249, 4.91, 6.2], [8.604, 1.15, 8.433], [9.87, 1.815, 5.976], [3.645, 4.044, 11.074], [10.479, 8.176, 10.862], [8.538, 6.557, 10.232], [9.361, 3.34, 5.638], [0.924, 1.578, 5.511], [7.606, 2.42, 8.248], [9.434, 7.773, 8.156], [8.337, 8.736, 5.837], [9.892, 7.249, 9.632], [4.711, 6.505, 7.486], [3.384, 1.073, 18.733], [7.852, 10.403, 7.752], [10.422, 0.006, 11.996], [9.651, 4.77, 6.382], [9.295, 4.494, 7.954], [0.611, 6.29, 9.232], [6.132, 10.405, 5.794], [3.072, 6.178, 5.552], [6.808, 6.552, 12.286], [4.128, 8.732, 6.022], [7.008, 7.414, 7.572], [8.808, 6.131, 6.047], [6.715, 4.896, 8.336], [2.352, 7.602, 7.618], [1.292, 8.661, 13.277], [8.712, 0.802, 5.396], [1.754, 9.143, 15.861], [2.51, 1.845, 7.707], [8.926, 0.819, 9.97], [7.32, 8.737, 11.062], [10.293, 4.696, 11.536], [8.608, 1.729, 24.531], [0.122, 6.909, 19.962], [7.505, 0.113, 20.524], [4.7, 5.507, 14.622], [5.862, 7.223, 18.989], [8.577, 3.48, 22.576], [7.744, 1.361, 16.842], [9.42, 9.239, 16.304], [0.923, 8.715, 24.604], [1.516, 6.496, 15.608], [5.069, 5.556, 20.964], [9.942, 5.201, 20.895], [4.732, 5.217, 23.06], [8.611, 8.722, 24.54], [8.575, 10.469, 22.584], [0.304, 5.882, 18.112], [5.852, 3.471, 22.764], [3.362, 1.722, 24.542], [8.58, 6.98, 22.575], [1.425, 3.463, 18.695], [0.607, 6.974, 22.775], [3.221, 2.928, 18.004], [0.283, 3.905, 16.401], [2.904, 4.065, 16.234], [3.363, 8.713, 24.531], [7.321, 6.971, 24.157], [9.827, 1.576, 20.885], [9.987, 5.226, 23.062], [8.949, 6.515, 16.367], [6.653, 5.008, 17.299], [7.316, 3.475, 24.157], [3.328, 6.951, 22.582], [6.884, 6.84, 20.767], [3.882, 10.406, 20.474], [9.988, 8.72, 23.073], [3.322, 10.474, 22.586], [3.323, 3.462, 22.577], [3.361, 5.208, 24.537], [9.988, 1.723, 23.069], [0.921, 1.724, 24.599], [0.918, 5.223, 24.594], [7.319, 10.473, 24.165], [2.361, 10.176, 17.659], [7.24, 4.726, 20.344], [0.6, 3.473, 22.778], [2.072, 10.469, 24.174], [6.172, 8.718, 24.588], [0.601, 10.47, 22.791], [5.533, 3.516, 20.186], [3.821, 6.524, 19.59], [6.166, 5.222, 24.586], [1.976, 10.138, 20.088], [8.608, 5.23, 24.527], [8.823, 3.474, 20.44], [0.217, 7.586, 16.666], [2.35, 1.576, 16.495], [10.089, 8.679, 20.91], [2.071, 6.965, 24.167], [0.086, 10.397, 20.008], [8.41, 6.88, 19.149], [4.731, 1.722, 23.066], [4.538, 8.598, 21.015], [6.169, 1.728, 24.59], [4.67, 1.768, 20.97], [3.599, 8.74, 18.69], [4.739, 8.717, 23.064], [6.624, 2.971, 16.579], [5.847, 10.472, 22.78], [9.303, 3.646, 18.518], [2.072, 3.469, 24.165], [5.853, 6.967, 22.766], [5.43, 2.812, 18.193], [0.67, 8.456, 18.373], [9.37, 0.422, 16.982], [7.236, 8.741, 20.978], [6.651, 8.262, 16.827], [1.202, 2.663, 15.358], [7.203, 2.162, 20.373], [0.709, 3.68, 13.802], [7.415, 6.647, 17.548], [2.007, 6.66, 20.175], [3.651, 7.774, 14.532], [10.341, 1.358, 15.542], [8.415, 5.355, 14.517], [5.316, 9.115, 17.903], [3.387, 10.275, 13.936], [10.104, 5.999, 13.791], [3.865, 4.443, 19.224], [5.855, 10.332, 19.235], [5.437, 2.163, 15.127], [4.27, 1.466, 13.835], [5.443, 7.004, 13.595], [0.48, 0.585, 18.054], [6.962, 6.461, 14.763], [6.256, 8.844, 13.507], [3.814, 6.504, 17.435], [4.342, 10.049, 16.685], [2.828, 2.458, 14.026], [3.266, 5.888, 15.819], [8.72, 10.394, 18.948]]}, "structure_after_r2SCAN": {"cell_angstrom": [10.5, 10.5, 30.0], "elements": "Si Si Si O Si O Si O O O O Si Si Si Si O O Si O Si Si O O Si O Si O O Si O O Si O Si O Si Si O Si Si Si O O O O O O O O Si O O O O Si O O O O O O O O O O O O O O O O O O Hf Hf O O O O O O O O O Hf O O O O O O O O Hf O O O Hf O Hf O O Hf O Hf Hf Hf O O O Hf O O Hf Hf O O Hf O O Hf Hf O O O Hf Hf O O Hf Hf O Hf O O O O Hf Hf O O Hf O O O Ta O O Ta O O Ta O O O Nb Ta O O O O O Nb Ta O O O O O O Ta O", "tags": "1011110001110111010111011010011010000100011100000101010010010000010101112111121121112221222121112212112211222222221122221121211112112121121212211111111111111111111111111111", "positions_angstrom": [[3.351, 5.63, 11.352], [4.583, 10.281, 6.321], [7.211, 7.174, 10.8], [9.456, 2.381, 11.994], [10.576, 8.938, 12.267], [8.12, 3.87, 10.298], [7.96, 3.932, 8.707], [3.571, 0.845, 5.563], [2.392, 4.998, 7.825], [8.191, 4.455, 12.865], [5.937, 6.883, 9.859], [7.68, 9.242, 12.576], [2.43, 1.911, 6.08], [0.405, 4.3, 17.853], [4.182, 2.558, 10.673], [8.328, 3.856, 15.419], [4.439, 0.126, 7.924], [0.701, 5.031, 12.812], [9.932, 1.533, 7.579], [9.014, 3.869, 11.614], [9.204, 0.884, 11.551], [4.438, 6.549, 12.087], [4.771, 2.489, 9.102], [2.632, 8.966, 14.269], [4.976, 1.954, 11.986], [3.667, 1.329, 8.726], [3.063, 6.377, 9.958], [2.744, 3.464, 5.652], [8.448, 7.494, 6.878], [9.144, 8.601, 13.028], [3.09, 1.337, 10.271], [3.612, 7.319, 6.608], [2.11, 5.664, 12.396], [7.721, 10.218, 6.139], [0.664, 5.128, 5.959], [2.115, 6.365, 8.656], [6.062, 6.389, 8.346], [7.925, 0.34, 12.417], [2.249, 4.91, 6.2], [8.604, 1.15, 8.433], [9.87, 1.815, 5.976], [3.743, 4.063, 11.068], [10.544, 8.205, 10.799], [8.586, 6.553, 10.216], [9.361, 3.34, 5.638], [0.924, 1.578, 5.511], [7.606, 2.42, 8.248], [9.434, 7.773, 8.156], [8.337, 8.736, 5.837], [9.924, 7.255, 9.616], [4.711, 6.505, 7.486], [3.582, 1.126, 18.574], [7.852, 10.403, 7.752], [10.519, 0.027, 11.947], [9.651, 4.77, 6.382], [9.295, 4.494, 7.954], [0.621, 6.275, 9.22], [6.132, 10.405, 5.794], [3.072, 6.178, 5.552], [6.917, 6.552, 12.241], [4.128, 8.732, 6.022], [7.008, 7.414, 7.572], [8.808, 6.131, 6.047], [6.715, 4.896, 8.336], [2.352, 7.602, 7.618], [1.415, 8.664, 13.178], [8.712, 0.802, 5.396], [1.918, 9.177, 15.742], [2.51, 1.845, 7.707], [8.952, 0.806, 9.958], [7.409, 8.76, 11.032], [10.39, 4.703, 11.447], [8.796, 1.828, 24.37], [0.318, 6.998, 19.827], [7.645, 0.198, 20.353], [4.842, 5.501, 14.519], [6.048, 7.304, 18.839], [8.766, 3.579, 22.416], [7.896, 1.364, 16.719], [9.586, 9.275, 16.176], [1.112, 8.814, 24.444], [1.66, 6.529, 15.481], [5.258, 5.647, 20.816], [10.138, 5.288, 20.743], [4.92, 5.316, 22.9], [8.8, 8.82, 24.38], [8.763, 10.567, 22.424], [0.481, 5.934, 17.985], [6.04, 3.57, 22.604], [3.55, 1.821, 24.382], [8.769, 7.078, 22.415], [1.629, 3.532, 18.554], [0.796, 7.073, 22.615], [3.415, 2.988, 17.867], [0.471, 3.962, 16.258], [3.075, 4.095, 16.108], [3.552, 8.811, 24.37], [7.51, 7.069, 23.996], [10.054, 1.707, 20.741], [10.176, 5.324, 22.902], [9.116, 6.548, 16.252], [6.839, 5.042, 17.188], [7.505, 3.574, 23.996], [3.517, 7.05, 22.422], [7.077, 6.935, 20.628], [4.071, 10.492, 20.308], [10.176, 8.819, 22.913], [3.511, 10.573, 22.426], [3.512, 3.561, 22.416], [3.55, 5.307, 24.376], [10.177, 1.822, 22.908], [1.109, 1.822, 24.439], [1.107, 5.322, 24.434], [7.508, 10.571, 24.004], [2.526, 10.231, 17.529], [7.435, 4.818, 20.182], [0.788, 3.572, 22.618], [2.261, 10.568, 24.014], [6.361, 8.817, 24.428], [0.79, 10.569, 22.63], [5.735, 3.604, 20.044], [4.017, 6.595, 19.444], [6.355, 5.32, 24.426], [2.168, 10.195, 19.893], [8.797, 5.328, 24.367], [9.016, 3.571, 20.293], [0.374, 7.628, 16.543], [2.512, 1.612, 16.37], [10.297, 8.774, 20.765], [2.26, 7.064, 24.007], [0.28, 10.507, 19.898], [8.601, 6.957, 19.006], [4.92, 1.821, 22.906], [4.731, 8.685, 20.847], [6.358, 1.827, 24.429], [4.877, 1.846, 20.808], [3.786, 8.788, 18.51], [4.928, 8.815, 22.904], [6.804, 2.985, 16.454], [6.035, 10.571, 22.62], [9.504, 3.684, 18.37], [2.26, 3.568, 24.005], [6.042, 7.066, 22.606], [5.614, 2.858, 18.056], [0.832, 8.502, 18.233], [9.541, 0.451, 16.862], [7.429, 8.829, 20.836], [6.819, 8.31, 16.664], [1.363, 2.685, 15.235], [7.407, 2.254, 20.216], [0.866, 3.673, 13.662], [7.566, 6.696, 17.431], [2.204, 6.73, 20.006], [3.783, 7.784, 14.43], [10.494, 1.393, 15.42], [8.574, 5.389, 14.472], [5.492, 9.182, 17.719], [3.509, 10.27, 13.784], [10.246, 6.009, 13.704], [4.073, 4.51, 19.071], [6.029, 10.402, 19.065], [5.592, 2.202, 15.022], [4.425, 1.451, 13.755], [5.57, 7.014, 13.536], [0.653, 0.643, 17.926], [7.089, 6.469, 14.712], [6.38, 8.857, 13.472], [3.983, 6.554, 17.292], [4.516, 10.127, 16.51], [2.985, 2.447, 13.914], [3.406, 5.922, 15.697], [8.914, 10.474, 18.832]]}, "run_times": ["melt and quench of 2 cells with the learned potential PET-MAD, 64 runs (172 atoms): 3,466 to 6,627 s each on 4 vCPUs (AMD EPYC, Intel Xeon).", "r²SCAN relaxation, 128 runs (172 atoms): 137 to 808 s each on 16 vCPUs (AMD EPYC, Intel Xeon).", "HSE06 single point, 4 runs (172 atoms): 474 to 618 s each on 16 vCPUs (AMD EPYC)."]}